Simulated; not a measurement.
{"formula": "KSr2Nb3O9", "space_group": "P-3m1", "property": "Bader charges", "method": {"name": "r²SCAN, with Bader's analysis of the density", "program": "our DFT code", "known_error": "In our tests on over 100 crystals, our DFT code's and VASP's mean charges of an element differed by 0.01 e in the median, and by about 0.3 e at most, in perchlorates, where our DFT code's match a calculation with all the electrons."}, "notes": ["A Bader charge is not an oxidation state: in a salt it's usually smaller, and in an alloy it also counts how the atoms share the space.", "Our own script averages the atoms' charges, and gives any maximum of the density on a bond between two like atoms of a non-metal or metalloid to those atoms.", "Electrons between the atoms, as in an electride, count as an atom's unless the density has a maximum there."], "values": {"mean_charges_e": {"K": 0.83, "Sr": 1.64, "Nb": 2.62, "O": -1.33}, "mean_basin_volumes_Å3": {"K": 15.9, "Sr": 16.4, "Nb": 9.5, "O": 13.1}}, "structure": {"cell": {"a": 5.69, "c": 6.962}, "sites": [["K", "1a", 0, 0, 0], ["Sr", "2d", "1/3", "2/3", 0.3305], ["Nb", "1b", 0, 0, 0.5], ["Nb", "2d", "1/3", "2/3", 0.8355], ["O", "3e", 0.5, 0, 0], ["O", "6i", 0.1691, 0.8309, 0.6615]], "relaxed_in": "r²SCAN", "starting_structure": "a calculated one, made by putting other elements into a structure from the Materials Project or the Crystallography Open Database and relaxing it with the learned potential PET-OMat"}, "ground_state": {"method": "r²SCAN", "program": "our DFT code", "energy_above_hull_meV_per_atom": 0, "magnetic_order": "none"}, "notes_on_the_results": {"notes": ["The remaining notes are on the crystal's structure and ground state.", "The ground state's Fermi level lies about 0.9 eV above a gap of about 2.6 eV, with 2 electrons between them for every 15 atoms."]}, "run_times": {"this_property": ["Our DFT code, r²SCAN single point with Bader charges (15 atoms, 525 k-points): 7 s on 16 vCPUs (Intel Xeon)."]}}